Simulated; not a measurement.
{"formula": "C21H18Si", "space_group": "P-1", "property": "orbital make-up of the electronic states", "method": {"name": "r²SCAN+rVV10, with Löwdin's projections of the states", "program": "our DFT code", "known_error": "In our tests on 61 crystals, our DFT code and VASP agreed within 0.05 eV on a centre and 1 point on a share nine times in ten, but another choice of orbitals often changes a share by 10 to 60% of itself, and typically moves a centre by 0.1 eV, or by 0.3 for an early metal's d and 0.7 for a metal's p."}, "notes": ["Our DFT code projects the states on free atoms' orbitals, made orthogonal by Löwdin's method, and our own script averages over energy, so counts and shares are approximate.", "A shell's centre is the mean energy of the middle 80% of its filled states, over all its element's atoms, and its marks are the means around their 10% and 90% points. Its count includes its share of the bonds, so a formally empty shell has one too.", "Energies are from the valence-band top, and states are counted down to −12 eV, or −17 for Si 3p and C 2p. A shell may have gaps between its marks, so its centre is a mean and needn't be a level. Weight in a distant band can pull a mark far out, and the centre too.", "The shares of the highest filled and the lowest empty state are means over any states that are degenerate with them. Those within 0.3 eV can differ, since a flatter band nearby can outweigh that state.", "The rest of the states lies in shells that aren't named, such as most elements' outer s, or in no orbital, as between the atoms.", "The remaining notes are on the crystal's structure and ground state.", "In a crystal of molecules, the gap in r²SCAN+rVV10 was typically 35 to 45% narrower than by G₀W₀ in our tests."], "structure": {"cell": {"a": 9.548, "b": 9.475, "c": 10.069, "alpha": 77.94, "beta": 64.23, "gamma": 72.66}, "sites": [["Si", "2i", 0.1331, 0.2088, 0.086], ["C", "2i", 0.0881, 0.7198, 0.8182], ["C", "2i", 0.0713, 0.2215, 0.8284], ["C", "2i", 0.1142, 0.2088, 0.6798], ["C", "2i", 0.1566, 0.5827, 0.7579], ["C", "2i", 0.1729, 0.0228, 0.3332], ["C", "2i", 0.1915, 0.8033, 0.81], ["C", "2i", 0.1753, 0.4258, 0.345], ["C", "2i", 0.1865, 0.1846, 0.8886], ["C", "2i", 0.2014, 0.028, 0.1836], ["C", "2i", 0.2143, 0.8899, 0.4123], ["C", "2i", 0.2082, 0.3909, 0.2245], ["C", "2i", 0.2403, 0.3514, 0.0815], ["C", "2i", 0.2725, 0.8947, 0.1161], ["C", "2i", 0.2743, 0.1608, 0.5878], ["C", "2i", 0.2837, 0.7588, 0.3432], ["C", "2i", 0.322, 0.5304, 0.6919], ["C", "2i", 0.3124, 0.7611, 0.1951], ["C", "2i", 0.3565, 0.7504, 0.7462], ["C", "2i", 0.3473, 0.1347, 0.7941], ["C", "2i", 0.3908, 0.1239, 0.6451], ["C", "2i", 0.4219, 0.614, 0.6867], ["H", "2i", 0.0541, 0.7385, 0.1023], ["H", "2i", 0.0222, 0.2372, 0.6365], ["H", "2i", 0.0808, 0.5151, 0.762], ["H", "2i", 0.1157, 0.1237, 0.3893], ["H", "2i", 0.1426, 0.9112, 0.8537], ["H", "2i", 0.147, 0.4561, 0.4514], ["H", "2i", 0.1912, 0.8881, 0.528], ["H", "2i", 0.2071, 0.4504, 0.0126], ["H", "2i", 0.2949, 0.8946, 0.0008], ["H", "2i", 0.3144, 0.6556, 0.406], ["H", "2i", 0.3082, 0.1535, 0.4714], ["H", "2i", 0.3722, 0.4234, 0.6467], ["H", "2i", 0.3636, 0.6582, 0.1424], ["H", "2i", 0.3686, 0.3056, 0.0217], ["H", "2i", 0.4346, 0.8156, 0.7421], ["H", "2i", 0.4407, 0.1057, 0.8361], ["H", "2i", 0.4492, 0.4259, 0.3628], ["H", "2i", 0.5159, 0.0884, 0.5732]], "relaxed_in": "r²SCAN+rVV10", "starting_structure": "a measured one from the Crystallography Open Database"}, "values": {"filled_shells": {"Si 3p": {"electrons_per_atom": 2.0, "centre_eV": -4.08, "lower_mark_eV": null, "upper_mark_eV": -1.1}, "C 2p": {"electrons_per_atom": 3.2, "centre_eV": -4.21, "lower_mark_eV": -10.5, "upper_mark_eV": -0.5}, "H 1s": {"electrons_per_atom": 0.7, "centre_eV": -5.17, "lower_mark_eV": -8.9, "upper_mark_eV": -2.2}}, "shares_within_0.3_eV_of_the_valence_band_top_percent": {"C 2p": 95, "Si 3p": 2, "H 1s": 1, "the rest": 2}, "shares_within_0.3_eV_of_the_conduction_band_bottom_percent": {"C 2p": 86, "Si 3p": 3, "H 1s": 1, "the rest": 9}, "shares_of_the_highest_filled_state_percent": {"C 2p": 94, "Si 3p": 2, "H 1s": 2, "the rest": 2}, "shares_of_the_lowest_empty_state_percent": {"C 2p": 85, "Si 3p": 2, "H 1s": 1, "the rest": 11}}, "ground_state": {"method": "r²SCAN+rVV10", "program": "our DFT code", "energy_above_hull_meV_per_atom": 211, "magnetic_order": "none"}, "notes_on_the_results": {"notes": ["Part of Si 3p lies far down, among the s bands, which pull its lower mark down to −12.6 eV, so that isn't given as a value.", "The remaining notes are on the crystal's structure and ground state.", "Its volume ends 5% smaller than in the measured structure from which it began. The calculation leaves out thermal and zero-point expansion."]}, "run_times": {"this_property": ["Our DFT code, r²SCAN+rVV10 single point with density of states (80 atoms, 3×3×3 k-mesh, 252-point k-mesh for the density of states): 6.5 min on 16 vCPUs (AMD EPYC)."]}}